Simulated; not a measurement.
{"kind": "a ferroelectric domain wall's energy and its barrier to moving", "material": "Hf₀.₅Zr₀.₅O₂ (ordered, in planes that alternate along c)", "phase": "the polar orthorhombic phase (Pca2₁), with its long axis a, its polar and spacer layers of oxygen stacked along b, and its polar axis c. Its non-polar parent is taken as the cubic fluorite", "condition": "a bulk crystal strained across its polar axis, by −2% in both directions, with c relaxed, as in a film", "wall": "180° wall on (100), with the tetragonal pattern kept and the polar layers shifted by half a cell", "domains": "B is A under the operation (a,−b,−c) about a cation's site of the cubic fluorite. The tetragonal pattern is the oxygen columns' alternating shift along a.", "route": "As the wall moves, each oxygen stays within its own tetrahedron of cations.", "method": "Plane-wave PAW DFT at 0 K, with no applied field and no zero-point energy, in our DFT code, whose builds are named with the runs below. The main method is r²SCAN+rVV10, on whose forces the structures were relaxed. The periodic cell has 120 sites and two walls, and is 51 Å long. Its first two vectors are the single domain's, and its third was free, under that domain's own stress, so that the energies are enthalpies. The two domains were joined at a plane and relaxed, from 1 start. The learned potential PET-MAD then relaxed 15 shaken or shifted copies of one wall, and DFT tried 2 of the other forms that it found. The step is a climbing elastic band of 11 images, on which one wall moves by 2.57 Å to its next like place, everywhere at once. PET-MAD relaxed 4 starting paths, and DFT 1 of them, with steps that the potential proposed. For those starts and steps, a rough term for long-range electric fields was added to the potential. All that was done again in r²SCAN and PBEsol, each from its own relaxed crystal. The values in LDA and HSE06 are single points on the main method's structures, stretched to each one's own lattice, which tend to agree better than separate relaxations would. Our DFT code's energies are on a 4×4×1 k-mesh through Γ, where the relaxations had it shifted, at a cutoff of 540 eV (510 in HSE06). Its search for lower electronic states was on for each of those points, which were closed shells, without spin. A real wall moves far more easily, by small nuclei and with the help of heat.", "numerical_checks": "In a few early wurtzites and PbTiO₃, VASP's wall energies and barriers on the same structures lay within 3% of these. In 19 walls a search three times as wide changed no energy by over 0.1%, and lowered no barrier by over 3.4 mJ/m² (7%). In short cells of 17 wurtzites and PbTiO₃ the RPA's wall energies lay 3 to 14% over r²SCAN's, and its barriers within 9%. In AgI, CuI and CuBr its energies were 25 to 290% higher, and its barriers up to 41%. In nine fluorites its energies lay within 3%, but for the Pbca wall's, which were about 10 mJ/m² (35 to 71%) lower, and its barriers were up to 54% higher. In longer cells GaN's values moved by under 1%, and the energy and barrier of PbTiO₃'s 90° wall by 1.5 and 11%.", "series": ["The 180° wall on (100), with the tetragonal pattern kept and the polar layers shifted by half a cell, moving so that each oxygen stays within its own tetrahedron of cations, in bulk Hf₀.₅Zr₀.₅O₂ (ordered, in planes that alternate along c) that is strained across its polar axis, changing the biaxial strain"], "lab_check": "No measured wall energy, barrier or binding energy was found for HfO₂ or ZrO₂, so these values are unchecked. Of the first twelve 180° walls calculated in Hf₀.₅Zr₀.₅O₂, the main method's lowest is the one that is locally Pbca, which is the one that has been imaged (PMC8814215). That is a weak test, since earlier calculations agree. A preprint's line scans find more La at two of HfO₂'s walls than in the domains (arXiv:2603.15041), and our mark, set beforehand, was that La paired with a vacancy binds by over 0.05 eV at more than half of the walls. It does so at four of the six that were calculated, one of them by only 0.07 eV, and the other two give no binding, since the vacancy hops. That too is weak, as it tests only a sign, and our rule for telling a hop was settled after those runs.", "doubts": ["Some of these results are doubtful; see the notes after them."], "wall_energy_mJ_per_m2": {"r²SCAN+rVV10": 528.6, "r²SCAN": 494.1, "PBEsol": 485.3, "LDA": 495.5, "HSE06": 468.2}, "barrier_to_one_step_mJ_per_m2": {"r²SCAN+rVV10": 7.1, "r²SCAN": 10.2, "PBEsol": 4.1}, "frame": "The wall lies in the xy plane, with the domain A above it and B below, and a step moves it upwards, so that B grows. From the non-polar parent, A's cations are shifted against its anions towards +x, and B's towards −x, and at a 90° wall both towards +z as well. A row is a line of atoms along x.", "in_r²SCAN+rVV10": {"single_domain": {"lattice_Å": {"a": 5.146, "b": 4.938, "c": 5.132}, "tensile_stress_GPa": {"a": -10.6, "b": -10.0, "c": 0.0}, "change_of_polarisation_as_the_wall_passes_by_Berry_phases_µC_per_cm2": 120.7}, "expansion_across_the_wall_pm": -1, "offset_of_A's_cation_lattice_from_B's_along_x_and_y_pm": [-15, -3], "rows_across_the_wall": {"columns": "element, height above the wall (Å), shift along x (Å) from the middle of its four cations in the cubic parent", "rows": ["O -7.7 0.012", "O -7.7 0.565", "O -5.2 0.024", "O -5.2 0.511", "O -2.6 0.019", "O -2.6 0.361", "O 0.0 -0.031", "O 0.0 0.033", "O 2.6 -0.367", "O 2.6 -0.022", "O 5.1 -0.507", "O 5.1 -0.025", "O 7.7 -0.563", "O 7.7 -0.012"]}, "bonds_and_charges": {"about": "An ion's neighbours are the counter-ions within 1.27 times the mean of its three shortest bonds.", "in_a_domain": {"Hf": {"ions_by_number_of_neighbours": {"7": 2}, "shortest_mean_longest_bond_Å": [2.013, 2.126, 2.202], "least_and_most_Bader_charge": [2.72, 2.72]}, "Zr": {"ions_by_number_of_neighbours": {"7": 2}, "shortest_mean_longest_bond_Å": [2.013, 2.142, 2.219], "least_and_most_Bader_charge": [2.69, 2.69]}, "O": {"least_and_most_Bader_charge": [-1.36, -1.34]}}, "within_2.9_Å_of_the_wall": {"O": {"least_and_most_Bader_charge": [-1.38, -1.32]}, "Hf": {"ions_by_number_of_neighbours": {"7": 1, "8": 1}, "shortest_mean_longest_bond_Å": [2.002, 2.163, 2.441], "least_and_most_Bader_charge": [2.72, 2.74]}, "Zr": {"ions_by_number_of_neighbours": {"7": 1, "8": 1}, "shortest_mean_longest_bond_Å": [2.017, 2.177, 2.439], "least_and_most_Bader_charge": [2.69, 2.7]}}, "the_same_at_the_top_of_the_step": {"Hf": {"ions_by_number_of_neighbours": {"7": 1, "8": 2}, "shortest_mean_longest_bond_Å": [2.015, 2.178, 2.597], "least_and_most_Bader_charge": [2.72, 2.74]}, "Zr": {"ions_by_number_of_neighbours": {"7": 1, "8": 2}, "shortest_mean_longest_bond_Å": [2.017, 2.187, 2.566], "least_and_most_Bader_charge": [2.69, 2.7]}, "O": {"least_and_most_Bader_charge": [-1.37, -1.33]}}}, "step": {"wall's_area_in_the_cell_Å2": 25.3, "images'_energies_meV": [0, 2, 5, 8, 11, 11, 10, 10, 10, 7, 5, 1, -1], "share_of_the_step's_dipole_by_formal_charges": [0.0, 0.08, 0.17, 0.25, 0.33, 0.41, 0.41, 0.57, 0.66, 0.74, 0.82, 0.91, 1.0], "furthest_move": "O, by 0.50 Å", "order": "The cell's 2 moving rows go partly out of step.", "field_that_would_tilt_every_image_below_the_start_to_first_order_MV_per_cm": 0.67}}, "in_r²SCAN": {"lattice_Å": {"a": 5.16, "b": 4.95, "c": 5.144}, "tensile_stress_GPa": {"a": -10.2, "b": -9.9, "c": 0.0}, "change_of_polarisation_as_the_wall_passes_by_Berry_phases_µC_per_cm2": 117.6}, "in_PBEsol": {"lattice_Å": {"a": 5.137, "b": 4.933, "c": 5.126}, "tensile_stress_GPa": {"a": -10.1, "b": -9.5, "c": 0.0}, "change_of_polarisation_as_the_wall_passes_by_Berry_phases_µC_per_cm2": 121.3}, "band_edges": {"about": "On the k-mesh, with the potentials lined up in the middles of the domains.", "r²SCAN+rVV10": {"gap_of_a_single_domain_eV": 4.525, "gap_of_the_cell_with_walls_eV": 4.452, "shifts_of_its_valence_and_conduction_edges_eV": [0.05, -0.02]}, "HSE06": {"gap_of_a_single_domain_eV": 5.645, "gap_of_the_cell_with_walls_eV": 5.585, "shifts_of_its_valence_and_conduction_edges_eV": [0.05, -0.01]}}, "structure_in_r²SCAN+rVV10": {"about": "The atoms within 5.5 Å of the plane where the domains were joined, in Å.", "cell": [[5.132, 0.0, 0.0], [0.0, 4.938, 0.0], [0.008, -0.001, 51.447]], "atoms": ["Hf -0.003 0.097 -4.992", "Zr 2.596 2.421 -5.258", "O 1.660 3.946 -4.308", "O 4.177 3.949 -3.465", "O 1.291 1.397 -3.658", "O 3.861 1.387 -3.999", "Hf -0.061 2.425 -2.484", "Zr 2.566 0.007 -2.614", "O 1.277 3.701 -1.568", "O 3.803 3.673 -1.080", "O 1.159 1.213 -1.028", "O 3.792 1.235 -1.505", "Hf -0.110 -0.026 0.035", "Zr 2.501 2.488 -0.079", "O 1.159 3.569 1.082", "O 3.752 3.533 1.424", "O 0.805 1.033 1.678", "O 3.414 0.947 0.849", "Hf -0.096 2.539 2.691", "Zr 2.482 -0.083 2.421", "O 1.154 3.871 3.726", "O 3.747 3.895 3.953", "O 0.669 1.511 4.374", "O 3.268 1.562 3.288", "Hf -0.094 -0.110 5.295", "Zr 2.479 2.535 4.977"]}, "notes_on_the_results": {"doubts": ["So flat a band is near the limit of its relaxation. "]}, "run_times": ["r²SCAN+rVV10 relaxation of the unit cell in our DFT code, with starts or steps proposed by the learned potential PET-MAD, and its Berry phases, 2 runs (12 atoms): 55 to 97 s each on 8 vCPUs (AMD EPYC).", "r²SCAN+rVV10 relaxations and elastic bands of a clean wall in our DFT code, with starts or steps proposed by the learned potential PET-MAD and a rough term for long-range fields (120 atoms): 3,340 s on 16 vCPUs (AMD EPYC).", "r²SCAN+rVV10 elastic band in our DFT code, repeated with more images, with starts or steps proposed by the learned potential PET-MAD (120 atoms): 1,484 s on 16 vCPUs (AMD EPYC).", "r²SCAN+rVV10 single points in our DFT code, with a search for lower electronic states (120 atoms): 807 s on 16 vCPUs (AMD EPYC).", "LDA relaxation of the unit cell in our DFT code, with starts or steps proposed by the learned potential PET-MAD, and its Berry phases, 2 runs (12 atoms): 55 to 111 s each on 8 vCPUs (AMD EPYC).", "LDA single points in our DFT code, with a search for lower electronic states (120 atoms): 191 s on 16 vCPUs (AMD EPYC).", "HSE06 relaxation of the unit cell in our DFT code, with starts or steps proposed by the learned potential PET-MAD, 2 runs (12 atoms): 60 to 75 s each on 8 vCPUs (AMD EPYC).", "HSE06 single points in our DFT code, with a search for lower electronic states (120 atoms): 123 s on one H200.", "r²SCAN relaxation of the unit cell in our DFT code, with starts or steps proposed by the learned potential PET-MAD, and its Berry phases, 2 runs (12 atoms): 61 to 68 s each on 8 vCPUs (AMD EPYC).", "r²SCAN relaxations and elastic bands of a clean wall in our DFT code, with starts or steps proposed by the learned potential PET-MAD and a rough term for long-range fields (120 atoms): 3,296 s on 16 vCPUs (AMD EPYC).", "r²SCAN elastic band in our DFT code, repeated with more images, with starts or steps proposed by the learned potential PET-MAD (120 atoms): 2,757 s on 16 vCPUs (AMD EPYC).", "r²SCAN single points in our DFT code, with a search for lower electronic states (120 atoms): 790 s on 16 vCPUs (Intel Xeon).", "PBEsol relaxation of the unit cell in our DFT code, with starts or steps proposed by the learned potential PET-MAD, and its Berry phases, 2 runs (12 atoms): 62 to 100 s each on 8 vCPUs (AMD EPYC).", "PBEsol relaxations and elastic bands of a clean wall in our DFT code, with starts or steps proposed by the learned potential PET-MAD and a rough term for long-range fields (120 atoms): 2,932 s on 16 vCPUs (AMD EPYC).", "PBEsol single points in our DFT code, with a search for lower electronic states (120 atoms): 161 s on 16 vCPUs (AMD EPYC)."]}